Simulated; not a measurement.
{"formula": "Ba2MnGaSe5", "space_group": "Cmc2_1", "property": "magnetic moments under pressure", "method": {"name": "r²SCAN+rVV10, from cells of slightly less and more volume with the shape and atoms relaxed, at 0 K", "program": "dft", "known_error": "In our tests of r²SCAN on three strongly magnetic metals, the net moment's fall with pressure was within 12% of the measured one in two of them, but three times too small in YFe₂, and in 29 crystals whose d ln m/d ln V was 1 or more, another meta-GGA found no magnetic order in half, and typically differed by a factor of two in the rest."}, "notes": ["The remaining notes are on the crystal's structure and ground state.", "Without a U, r²SCAN+rVV10 can turn an insulating sulfide or selenide with moments into a metal, as r²SCAN did GaV₄S₈ in our tests, though most such metals had no gap in HSE06 either.", "r²SCAN+rVV10 can give a metal moments that are too large, or that the real one lacks, and can choose the wrong order."], "caution": "Some of these results are doubtful; see the notes after them.", "structure": {"cell": {"a": 4.119, "b": 18.338, "c": 13.066}, "sites": [["Ba", "4a", 0, 0.1206, 0], ["Ba", "4a", 0, 0.1367, 0.3749], ["Mn", "4a", 0, 0.2074, 0.6648], ["Ga", "4a", 0, 0.4349, 0.2564], ["Se", "4a", 0, 0.0612, 0.6487], ["Se", "4a", 0, 0.2926, 0.0419], ["Se", "4a", 0, 0.3097, 0.3126], ["Se", "4a", 0, 0.3419, 0.6836], ["Se", "4a", 0, 0.5036, 0.408]], "relaxed_in": "r²SCAN+rVV10", "starting_structure": "a calculated one from the Alexandria database"}, "values": {"log_moment_slope_with_log_volume": 0.07, "hydrostatic_bulk_modulus_GPa": 38.0}, "ground_state": {"method": "r²SCAN+rVV10", "program": "dft", "energy_above_hull_meV_per_atom": 68, "magnetic_order": "ferromagnetic", "kind_of_order_is_decided_in_this_method": false}, "notes_on_the_results": {"notes": ["With 2% less and more volume (steps of 0.02 in ln V), and the shape and atoms relaxed, in the same magnetic order, the pressure changes by +0.80 and −0.72 GPa, which is a bulk modulus of 38.0 GPa. Each 1% of volume changes a by 0.32%, b by 0.44% and c by 0.24%.", "The integral of the spin density's size, which is 0.52 μB per atom, changes by −0.15% when squeezed and by +0.12% when stretched, so d ln m/d ln V is 0.07. The net moment doesn't change.", "Its elastic constants didn't settle whether the structure is mechanically stable, and these results are for it with its symmetry kept.", "The remaining notes are on the crystal's structure and ground state.", "The magnetic order is undecided, since the lowest states are too close to rank with confidence."]}, "run_times": {"this_property": ["r²SCAN+rVV10 relaxation in a fixed cell, 8 runs (18 atoms, 180 k-points, spin-polarised): from 79 s (4 steps) to 5.8 min (7 steps) on 16 vCPUs, summing to 21 min."]}}